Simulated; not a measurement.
{"material": "Zr₆FeAl₂ on AlGaN₂(0001)", "family": "contacts to nitride semiconductors", "design": {"semiconductor": "AlGaN2", "face": "(0001)", "contact": "Zr6FeAl2"}, "name": "Zr₆FeAl₂ on AlGaN₂(0001)", "semiconductor": "AlGaN2", "semiconductor_face": "(0001)", "contact": "Zr6FeAl2", "contact_structure": "relaxed from COD 8104156", "contact_space_group": "P-62m", "spin": "none, so any magnetic order is left out", "terminating_element": null, "segregated_element": null, "method": "Periodic cells of alternating semiconductor and contact, each with two interfaces and its own orientation of the contact, which takes the strain. The learned potential PET-MAD chose each cell's endings and arrangement. Our DFT code then relaxed all but the semiconductor's middle in r²SCAN (PAW, 480 eV). A barrier joins r²SCAN's Fermi level to the bulk's HSE06 band edges through the electrostatic potential in that middle, with spin–orbit coupling in the valence edge. It is the named face's, and the interface energy is the mean of that face's and the opposite one's. The interface energy is against the bulk semiconductor and the strained contact, whose strain energy is the learned potential's, at the chemical potentials given, which are in the middle of any range that is left free, and against the pure element for any added atoms. That with no reservoir has each cell at the potentials that favour it least, of those that the two crystals allow with the difference between the two mixed elements held as given. A relaxation has settled once its forces are under 0.12 eV/Å and the next step promises under 0.03 eV, or once they are under 0.35 eV/Å and two steps have gained under 0.03 eV.", "check_against_measurements": {"summary": "This method failed its comparison with measurements on such contacts. Against published electron barriers of 13 contacts on GaN and AlN, it was 1.16 eV off (root mean square), though studies of n-type and p-type layers differ by more than that among themselves. Within one study, the difference between two contacts was 1.00 eV off, which is worse than the 0.42 eV of predicting none. AlGaN₂, BN, most compounds and interface energies are unchecked. That comparison came before the search was made to favour stoichiometric faces, and a rerun of most of its cases was still worse than predicting none. The calculated gaps of GaN and AlN are 3.15 and 5.61 eV, against a measured 3.43 (Liu et al., MRS Proceedings) and 6.02 (Physical Review B 82, 075208, 2010). So these values are this method's, and aren't known to be a real contact's.", "properties": {}}, "notes": ["across this face the ordered alloy is a stack of pure planes, and each face is tried with only three of its four endings, so which parent compound's layer the contact meets, and a surplus of up to a plane, needn't be a preference", "on this polar face the barrier is rough, as the potential's slope in the semiconductor's middle is followed in a straight line to the face", "every interface is clean and at 0 K; the search lets the outer 3 to 4 Å of each crystal mix, which for a reactive metal can take up most or all of the contact, as that may be only 11 Å thick", "the search is short and can miss the lowest arrangement, and the barriers have no image lowering or band bending", "the k-mesh is shifted to leave out the zone's centre, so states at a band's very edge aren't sampled; a negative barrier means that the Fermi level lies in the band, and its size is rough", "VASP supplied the band edges' small steps from the k-mesh to the true extrema, and the spin–orbit shift", "the two mixed elements' chemical potentials differ as the energies of formation of AlN and GaN do, or as nearly as the contact allows", "in choosing the cells, any more or less N than a stoichiometric face has was priced at whichever end of the semiconductor's range of chemical potentials favours it least", "AlGaN₂ is an ordered crystal, which stands for the alloy with equal parts", "the search could add or remove outer atoms, so the element that meets the contact needn't be the one that usually ends this face"], "caution": "Some of these results are doubtful; see the notes after them.", "electron_barrier_eV": 1.24, "hole_barrier_eV": 2.94, "hse06_band_gap_eV": 4.18, "interface_energy_J_per_m2": -0.06, "interface_energy_with_no_reservoir_J_per_m2": -0.06, "values_are": "means over the cells", "cells_without_a_result": 0, "barrier_standard_error_eV": 0.27, "barrier_standard_error_is": "from the 0.27 eV by which such a contact's cells usually scatter", "chemical_potentials_against_the_elements_eV": {"Al": -1.23, "Ga": 0.0, "N": -1.65, "Zr": 0.0, "Fe": 0.0}, "cells": [{"contact_face": "(10-11)", "contact_strains_percent": [4.6, -5.8], "area_angstrom2": 60.0, "formula": "Al35Fe3Ga28N66Zr24", "electron_barrier_eV": 1.24, "hole_barrier_eV": 2.94, "interface_energy_J_per_m2": -0.06, "rough_electron_barrier_at_the_opposite_face_eV": 0.59, "k_mesh": [4, 4, 1], "largest_force_eV_per_angstrom": 0.105, "relaxation_settled": true, "thickest_mixed_layer_angstrom": 2.9, "contact_atoms": 34, "contact_atoms_over_3.6_angstrom_from_the_semiconductors": 5, "structure_from_the_learned_potential": {"lattice_angstrom": [[-1.573, 8.172, 0.0], [-6.291, -5.448, 0.0], [-0.297, -3.957, 32.79]], "species": ["Zr", "Al", "Zr", "Fe", "N", "Al", "N", "Zr", "Zr", "Zr", "Zr", "Zr", "N", "N", "N", "N", "N", "N", "N", "Ga", "Ga", "Ga", "Ga", "Ga", "Ga", "Ga", "N", "N", "N", "N", "N", "N", "N", "Al", "Al", "Al", "Al", "Al", "Al", "Al", "N", "N", "N", "N", "N", "N", "N", "Ga", "Ga", "Ga", "Ga", "Ga", "Ga", "Ga", "N", "N", "N", "N", "N", "N", "N", "Al", "Al", "Al", "Al", "Al", "Al", "Al", "N", "N", "N", "N", "N", "N", "N", "Ga", "Ga", "Ga", "Ga", "Ga", "Ga", "Ga", "N", "N", "N", "N", "N", "N", "N", "Al", "Al", "Al", "Al", "Al", "Al", "Al", "N", "N", "N", "N", "N", "N", "N", "Ga", "Ga", "Ga", "Ga", "Ga", "Ga", "Ga", "Al", "Al", "N", "N", "N", "N", "N", "Al", "N", "N", "Al", "Al", "Al", "Al", "N", "N", "Al", "Zr", "N", "N", "N", "Zr", "N", "N", "Zr", "Zr", "Zr", "Zr", "Fe", "Zr", "Al", "N", "Al", "Zr", "Zr", "Zr", "Zr", "Zr", "Al", "Fe", "Zr", "Al", "Zr", "Zr", "Zr", "Zr"], "cartesian_positions_angstrom": [[-6.583, 0.518, -15.001], [-3.974, 2.18, -14.453], [-6.413, 3.615, -13.884], [-1.526, -0.811, -13.987], [-1.506, 4.51, -13.681], [-5.95, -1.556, -13.249], [-6.421, -3.328, -13.36], [-1.537, 0.968, -12.376], [-3.089, 3.596, -12.259], [-1.617, 6.311, -12.329], [-4.768, 0.889, -12.186], [-3.239, -1.913, -12.205], [-3.136, 5.424, -10.637], [-0.077, 0.003, -10.66], [-3.172, -0.024, -10.617], [-1.614, 2.697, -10.594], [-4.66, 2.67, -10.583], [-6.319, 0.09, -10.578], [-4.635, -2.702, -10.54], [-6.236, -3.599, -9.946], [-6.325, 1.917, -9.849], [-1.522, 4.51, -9.839], [-1.588, -0.907, -9.809], [-3.126, 1.783, -9.759], [-4.729, 4.471, -9.815], [-4.781, -0.917, -9.816], [-6.286, -3.63, -7.969], [-6.3, 1.842, -7.922], [-1.567, 4.538, -7.924], [-1.581, -0.916, -7.908], [-3.139, 1.798, -7.864], [-4.702, 4.526, -7.903], [-4.728, -0.896, -7.902], [-4.723, -2.729, -7.322], [-0.004, 0.02, -7.314], [-1.552, 2.717, -7.31], [-6.297, 0.019, -7.308], [-3.14, 5.437, -7.301], [-4.719, 2.719, -7.286], [-3.153, -0.013, -7.279], [-4.72, -2.725, -5.452], [-6.295, 0.007, -5.443], [-3.147, -0.006, -5.424], [-4.72, 2.723, -5.428], [-0.005, 0.005, -5.447], [-1.568, 2.726, -5.444], [-3.144, 5.447, -5.439], [-6.289, -3.63, -4.746], [-1.572, 4.54, -4.746], [-4.724, -0.91, -4.747], [-6.296, 1.82, -4.744], [-1.57, -0.909, -4.743], [-3.142, 1.817, -4.745], [-4.72, 4.543, -4.746], [-6.291, -3.632, -2.798], [-1.573, 4.54, -2.798], [-4.718, -0.908, -2.798], [-6.291, 1.816, -2.798], [-1.573, -0.908, -2.798], [-3.145, 1.816, -2.798], [-4.718, 4.54, -2.798], [-4.718, -2.724, -2.226], [-6.291, 0.0, -2.226], [-3.145, 0.0, -2.226], [-4.718, 2.724, -2.226], [0.0, 0.0, -2.226], [-1.573, 2.724, -2.226], [-3.145, 5.448, -2.226], [-4.718, -2.724, -0.334], [-6.291, 0.0, -0.334], [-3.145, 0.0, -0.334], [-4.718, 2.724, -0.334], [0.0, 0.0, -0.334], [-1.573, 2.724, -0.334], [-3.145, 5.448, -0.334], [-6.291, -3.632, 0.334], [-1.573, 4.54, 0.334], [-4.718, -0.908, 0.334], [-6.291, 1.816, 0.334], [-1.573, -0.908, 0.334], [-3.145, 1.816, 0.334], [-4.718, 4.54, 0.334], [-6.291, -3.632, 2.3], [-1.573, 4.54, 2.3], [-4.718, -0.908, 2.3], [-6.291, 1.816, 2.3], [-1.573, -0.908, 2.3], [-3.145, 1.816, 2.3], [-4.718, 4.54, 2.3], [-4.718, -2.724, 2.872], [-6.291, 0.0, 2.872], [-3.145, 0.0, 2.872], [-4.718, 2.724, 2.872], [0.0, 0.0, 2.872], [-1.573, 2.724, 2.872], [-3.145, 5.448, 2.872], [-4.718, -2.73, 4.826], [-6.281, 0.003, 4.756], [-3.152, -0.004, 4.757], [-4.721, 2.735, 4.779], [-0.003, 0.01, 4.783], [-1.57, 2.718, 4.788], [-3.156, 5.444, 4.786], [-6.3, -3.636, 5.438], [-1.557, 4.551, 5.388], [-4.716, -0.888, 5.426], [-6.291, 1.812, 5.401], [-1.585, -0.9, 5.397], [-3.158, 1.804, 5.398], [-4.711, 4.529, 5.443], [-4.738, 2.607, 7.987], [-4.715, -2.656, 7.922], [-3.172, 1.794, 7.351], [-1.54, 4.562, 7.339], [-1.581, -0.903, 7.352], [-6.294, 1.796, 7.353], [-4.701, 4.517, 7.567], [-3.06, 5.49, 7.911], [-6.314, -3.637, 7.548], [-4.7, -0.872, 7.403], [-1.683, 2.781, 7.888], [-3.106, 0.016, 7.999], [-6.287, 0.022, 7.997], [-1.567, 8.071, 7.94], [-2.92, 5.535, 9.786], [-1.868, 2.835, 9.752], [-4.68, -0.729, 10.467], [-4.61, 4.508, 10.238], [-3.071, 0.026, 9.897], [-6.228, 0.082, 9.868], [-1.563, 7.952, 9.824], [-6.432, -3.66, 10.17], [-4.789, 2.516, 9.902], [-4.708, -2.505, 9.879], [-1.388, 4.559, 10.909], [-1.581, -0.966, 11.081], [-3.119, 1.781, 11.137], [-6.353, 2.014, 11.278], [-0.658, 1.33, 12.493], [-4.704, -2.713, 12.744], [-3.668, 4.355, 12.862], [-0.486, -0.378, 13.096], [-5.244, -0.018, 13.026], [-1.37, 2.98, 13.884], [-1.528, 5.992, 13.958], [-2.526, -0.304, 14.118], [-4.555, 2.163, 14.712], [-5.857, -4.694, 14.939], [-4.659, 5.157, 15.268], [-2.284, 1.43, 15.778], [-5.235, -1.2, 15.737], [-6.629, 1.17, 16.503], [-2.347, 3.99, 16.521], [-3.119, 6.951, 17.525], [-3.717, 1.086, 17.85], [-5.587, 3.675, 17.676]]}, "structure_relaxed_in_r2scan": {"lattice_angstrom": [[-1.573, 8.172, 0.0], [-6.291, -5.448, 0.0], [-0.288, -3.99, 32.88]], "species": ["Zr", "Al", "Zr", "Fe", "N", "Al", "N", "Zr", "Zr", "Zr", "Zr", "Zr", "N", "N", "N", "N", "N", "N", "N", "Ga", "Ga", "Ga", "Ga", "Ga", "Ga", "Ga", "N", "N", "N", "N", "N", "N", "N", "Al", "Al", "Al", "Al", "Al", "Al", "Al", "N", "N", "N", "N", "N", "N", "N", "Ga", "Ga", "Ga", "Ga", "Ga", "Ga", "Ga", "N", "N", "N", "N", "N", "N", "N", "Al", "Al", "Al", "Al", "Al", "Al", "Al", "N", "N", "N", "N", "N", "N", "N", "Ga", "Ga", "Ga", "Ga", "Ga", "Ga", "Ga", "N", "N", "N", "N", "N", "N", "N", "Al", "Al", "Al", "Al", "Al", "Al", "Al", "N", "N", "N", "N", "N", "N", "N", "Ga", "Ga", "Ga", "Ga", "Ga", "Ga", "Ga", "Al", "Al", "N", "N", "N", "N", "N", "Al", "N", "N", "Al", "Al", "Al", "Al", "N", "N", "Al", "Zr", "N", "N", "N", "Zr", "N", "N", "Zr", "Zr", "Zr", "Zr", "Fe", "Zr", "Al", "N", "Al", "Zr", "Zr", "Zr", "Zr", "Zr", "Al", "Fe", "Zr", "Al", "Zr", "Zr", "Zr", "Zr"], "cartesian_positions_angstrom": [[-6.635, 0.533, -15.041], [-4.075, 2.175, -14.559], [-6.464, 3.643, -13.979], [-1.492, -0.777, -14.085], [-1.535, 4.477, -13.713], [-5.907, -1.55, -13.329], [-6.433, -3.309, -13.308], [-1.518, 0.951, -12.386], [-3.118, 3.553, -12.295], [-1.638, 6.22, -12.359], [-4.751, 0.866, -12.258], [-3.202, -1.908, -12.272], [-3.131, 5.427, -10.6], [-0.08, -0.002, -10.609], [-3.163, -0.022, -10.599], [-1.619, 2.703, -10.552], [-4.663, 2.666, -10.561], [-6.314, 0.089, -10.543], [-4.633, -2.702, -10.506], [-6.24, -3.596, -9.964], [-6.328, 1.91, -9.872], [-1.527, 4.513, -9.856], [-1.591, -0.917, -9.826], [-3.134, 1.775, -9.779], [-4.724, 4.476, -9.845], [-4.775, -0.915, -9.85], [-6.288, -3.628, -7.945], [-6.299, 1.843, -7.9], [-1.568, 4.541, -7.902], [-1.584, -0.918, -7.884], [-3.142, 1.798, -7.847], [-4.701, 4.525, -7.886], [-4.726, -0.893, -7.889], [-4.72, -2.728, -7.344], [-0.006, 0.019, -7.328], [-1.555, 2.719, -7.325], [-6.295, 0.02, -7.324], [-3.141, 5.437, -7.311], [-4.72, 2.72, -7.299], [-3.154, -0.013, -7.29], [-4.718, -2.725, -5.441], [-6.293, 0.006, -5.43], [-3.146, -0.006, -5.409], [-4.718, 2.722, -5.414], [-0.004, 0.004, -5.432], [-1.568, 2.724, -5.43], [-3.143, 5.446, -5.422], [-6.288, -3.63, -4.759], [-1.57, 4.539, -4.758], [-4.724, -0.911, -4.759], [-6.296, 1.819, -4.757], [-1.57, -0.91, -4.755], [-3.141, 1.816, -4.757], [-4.72, 4.542, -4.759], [-6.291, -3.632, -2.798], [-1.573, 4.54, -2.798], [-4.718, -0.908, -2.798], [-6.291, 1.816, -2.798], [-1.573, -0.908, -2.798], [-3.145, 1.816, -2.798], [-4.718, 4.54, -2.798], [-4.718, -2.724, -2.226], [-6.291, 0.0, -2.226], [-3.145, 0.0, -2.226], [-4.718, 2.724, -2.226], [0.0, 0.0, -2.226], [-1.573, 2.724, -2.226], [-3.145, 5.448, -2.226], [-4.718, -2.724, -0.334], [-6.291, 0.0, -0.334], [-3.145, 0.0, -0.334], [-4.718, 2.724, -0.334], [0.0, 0.0, -0.334], [-1.573, 2.724, -0.334], [-3.145, 5.448, -0.334], [-6.291, -3.632, 0.334], [-1.573, 4.54, 0.334], [-4.718, -0.908, 0.334], [-6.291, 1.816, 0.334], [-1.573, -0.908, 0.334], [-3.145, 1.816, 0.334], [-4.718, 4.54, 0.334], [-6.291, -3.632, 2.3], [-1.573, 4.54, 2.3], [-4.718, -0.908, 2.3], [-6.291, 1.816, 2.3], [-1.573, -0.908, 2.3], [-3.145, 1.816, 2.3], [-4.718, 4.54, 2.3], [-4.718, -2.724, 2.872], [-6.291, 0.0, 2.872], [-3.145, 0.0, 2.872], [-4.718, 2.724, 2.872], [0.0, 0.0, 2.872], [-1.573, 2.724, 2.872], [-3.145, 5.448, 2.872], [-4.716, -2.732, 4.801], [-6.282, 0.005, 4.742], [-3.144, -0.001, 4.744], [-4.719, 2.734, 4.761], [0.001, 0.004, 4.766], [-1.568, 2.718, 4.771], [-3.154, 5.443, 4.765], [-6.298, -3.642, 5.459], [-1.559, 4.551, 5.404], [-4.713, -0.888, 5.427], [-6.287, 1.813, 5.421], [-1.579, -0.905, 5.417], [-3.157, 1.806, 5.416], [-4.706, 4.528, 5.467], [-4.735, 2.629, 8.027], [-4.712, -2.654, 7.91], [-3.172, 1.798, 7.35], [-1.543, 4.565, 7.334], [-1.577, -0.907, 7.353], [-6.29, 1.803, 7.354], [-4.697, 4.521, 7.504], [-3.067, 5.483, 7.964], [-6.314, -3.64, 7.492], [-4.7, -0.864, 7.371], [-1.672, 2.777, 7.91], [-3.108, 0.011, 8.017], [-6.283, 0.022, 8.012], [-1.565, 8.075, 7.976], [-2.945, 5.521, 9.822], [-1.837, 2.823, 9.754], [-4.678, -0.751, 10.485], [-4.647, 4.549, 10.342], [-3.08, -0.001, 9.901], [-6.217, 0.063, 9.869], [-1.564, 7.975, 9.846], [-6.397, -3.648, 10.23], [-4.781, 2.574, 9.922], [-4.714, -2.487, 9.792], [-1.369, 4.555, 10.943], [-1.564, -0.964, 11.137], [-3.11, 1.772, 11.103], [-6.362, 2.042, 11.323], [-0.736, 1.309, 12.533], [-4.827, -2.697, 12.886], [-3.729, 4.371, 12.964], [-0.485, -0.382, 13.147], [-5.167, 0.048, 12.994], [-1.447, 2.926, 13.99], [-1.476, 5.986, 13.959], [-2.518, -0.352, 14.178], [-4.604, 2.163, 14.815], [-5.888, -4.658, 15.021], [-4.767, 5.142, 15.329], [-2.37, 1.383, 15.85], [-5.252, -1.125, 15.73], [-6.678, 1.207, 16.566], [-2.394, 4.042, 16.523], [-3.172, 6.92, 17.621], [-3.755, 1.04, 17.946], [-5.605, 3.661, 17.698]]}}], "notes_on_the_results": {"notes": ["in cell 1 one or more of the contact's atoms have at least four N neighbours, as in their nitride, which the mixed layer's thickness can miss; the barrier is that of this reacted interface", "in its cell the two crystals have mixed, so the interface isn't abrupt: the barrier there is that of the mixed layer found, and not of the contact's own crystal and face, and the interface energy includes the heat of that reaction, as far as this thin cell and short search let it go"]}, "run_times": ["structure search with the learned potential PET-MAD, 5 runs (153 to 158 atoms): 607 to 976 s each on 16 vCPUs (AMD EPYC, Intel Xeon).", "r²SCAN relaxation in our DFT code (156 atoms): 174 s on 16 vCPUs (AMD EPYC).", "r²SCAN single point in our DFT code (156 atoms): 445 s on 16 vCPUs (AMD EPYC)."]}